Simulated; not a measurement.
{"formula": "CeRu4B4", "space_group": "I4_1/acd", "property": "orbital make-up of the electronic states", "method": {"name": "r²SCAN, with Löwdin's projections of the states", "program": "our DFT code", "known_error": "In our tests on 61 crystals, our DFT code and VASP agreed within 0.05 eV on a centre and 1 point on a share nine times in ten, but another choice of orbitals often changes a share by 10 to 60% of itself, and typically moves a centre by 0.1 eV, or by 0.3 for an early metal's d and 0.7 for a metal's p."}, "notes": ["Our DFT code projects the states on free atoms' orbitals, made orthogonal by Löwdin's method, and our own script averages over energy, so counts and shares are approximate.", "A shell's centre is the mean energy of the middle 80% of its filled states, over all its element's atoms, and its marks are the means around their 10% and 90% points. Its count includes its share of the bonds, so a formally empty shell has one too.", "Energies are from the Fermi level, and states are counted down to −12 eV, or −17 for Ce 5d and B 2p. A shell may have gaps between its marks, so its centre is a mean and needn't be a level. Weight in a distant band can pull a mark far out, and the centre too.", "Densities of states are of both spins, and are converged to about 5%, except beside narrow peaks and in dips. Those at the Fermi level are averaged over about 0.1 eV, so beside a steep edge they take in its tail.", "The rest of the states lies in shells that aren't named, such as most elements' outer s, or in no orbital, as between the atoms. Most metals' empty p shells aren't projected on, so their neighbours' counts and shares take in part of that weight.", "The d shell of Ce is wide enough to take in part of the neighbours' states, so its weight in the filled states and at the Fermi level can be too high.", "These states are calculated without spin–orbit coupling, which would split Ce 4f.", "The remaining notes are on the crystal's structure and ground state.", "r²SCAN leaves the 4f electron of trivalent Ce at the Fermi level, which can make an insulator a metal. A partly filled 4f shell has several states in r²SCAN, and a calculation can end in one that is up to 0.1 eV per atom above the lowest."], "values": {"filled_shells": {"Ce 5d": {"electrons_per_atom": 2.3, "centre_eV": -3.1, "lower_mark_eV": -8.1, "upper_mark_eV": -0.5}, "Ce 4f": {"electrons_per_atom": 1.0, "centre_eV": -1.02, "lower_mark_eV": -3.4, "upper_mark_eV": -0.2}, "Ru 4d": {"electrons_per_atom": 7.1, "centre_eV": -2.87, "lower_mark_eV": -6.0, "upper_mark_eV": -0.6}, "B 2p": {"electrons_per_atom": 2.3, "centre_eV": -4.17, "lower_mark_eV": -7.2, "upper_mark_eV": -1.4}}, "states_at_the_fermi_level_per_eV_per_atom": 0.13, "mean_states_per_eV_per_atom_in_ranges_from_the_fermi_level": {"−1.5 to 0 eV": 0.82, "−0.3 to 0 eV": 0.61, "0 to 0.3 eV": 0.057, "0 to 1.5 eV": 1.21}, "shares_at_the_fermi_level_percent": {"Ru 4d": 56, "Ce 4f": 16, "B 2p": 15, "Ce 5d": 6, "the rest": 8}, "states_at_the_fermi_level_per_eV_per_atom_of_its_element": {"Ce 5d": 0.066, "Ce 4f": 0.19, "Ru 4d": 0.16, "B 2p": 0.045}}, "structure": {"origin_choice": 2, "cell": {"a": 7.469, "c": 15.098}, "sites": [["Ce", "8b", 0, 0.25, 0.125], ["Ru", "32g", 0.1141, 0.1017, 0.4361], ["B", "32g", 0.144, 0.083, 0.2929]], "relaxed_in": "r²SCAN", "starting_structure": "a calculated one from the Materials Project"}, "ground_state": {"method": "r²SCAN", "program": "our DFT code", "energy_above_hull_meV_per_atom": 0, "magnetic_order": "none"}, "notes_on_the_results": {"notes": ["Within 1.5 eV of the Fermi level the density of states, per eV and atom and averaged over about 0.1 eV, is highest (4.11) at +1.00 eV. It stays above half of that from +0.78 to +1.13 eV. Within 1.5 eV of the Fermi level it is lowest (0.049) at +0.15 eV."]}, "run_times": {"this_property": ["Our DFT code, r²SCAN single point with density of states (36 atoms, 6×6×6 k-mesh, 10×10×10 k-mesh for the density of states): 91 s on 16 vCPUs (AMD EPYC)."]}}